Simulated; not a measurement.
{"formula": "HfTi3C2S2", "space_group": "P3m1", "property": "Bader charges", "method": {"name": "r²SCAN, with Bader's analysis of the density", "program": "our DFT code", "known_error": "In our tests on over 100 crystals, our DFT code's and VASP's mean charges of an element differed by 0.01 e in the median, and by about 0.3 e at most, in perchlorates, where our DFT code's match a calculation with all the electrons."}, "notes": ["Sites are numbered by element in the order of the structure's list, and are given only where an element's atoms differ by 0.05 e or more.", "A Bader charge is not an oxidation state: in a salt it's usually smaller, and in an alloy it also counts how the atoms share the space.", "Our own script averages the atoms' charges, and gives any maximum of the density on a bond between two like atoms of a non-metal or metalloid to those atoms.", "Electrons between the atoms, as in an electride, count as an atom's unless the density has a maximum there.", "The values leave out spin–orbit coupling."], "values": {"mean_charges_e": {"Hf": 1.85, "Ti": 1.66, "C": -2.08, "S": -1.33}, "charges_of_unlike_sites_e": {"C1": -2.03, "C2": -2.14}, "mean_basin_volumes_Å3": {"Hf": 11.8, "Ti": 8.8, "C": 13.8, "S": 19.5}}, "structure": {"cell": {"a": 3.255, "c": 11.409}, "sites": [["Hf", "1a", 0, 0, 0], ["Ti", "1a", 0, 0, 0.3086], ["Ti", "1b", "1/3", "2/3", 0.5], ["Ti", "1b", "1/3", "2/3", 0.7947], ["C", "1c", "2/3", "1/3", 0.4037], ["C", "1c", "2/3", "1/3", 0.8913], ["S", "1a", 0, 0, 0.6476], ["S", "1b", "1/3", "2/3", 0.1594]], "relaxed_in": "r²SCAN", "starting_structure": "a calculated one from the Open Quantum Materials Database"}, "ground_state": {"method": "r²SCAN", "program": "our DFT code", "energy_above_hull_meV_per_atom": 15, "magnetic_order": "none"}, "run_times": {"this_property": ["Our DFT code, r²SCAN single point with Bader charges (8 atoms, 972 k-points): 22 s on 4 vCPUs (AMD EPYC)."]}}